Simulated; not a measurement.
{"material": "Bi(0001) on RuSi(110) (caesium chloride structure)", "family": "metal films on silicides and a germanide", "design": {"metal": "Bi(0001)", "substrate": "RuSi(110)"}, "interface": "Bi(0001) on RuSi(110) (caesium chloride structure)", "metal_structure": "α-arsenic", "model": "A clean film on a clean face, at 0 K. It is strained to a common cell with at least six of its atoms to a layer, and never to a smaller one or a multiple of that, even where the two lattices match, so it usually meets the face at many different sites. The work of adhesion is the work to part them, or twice the metal's surface energy if that is less. The contact angle follows from it by the Young–Dupré equation.", "method": "r²SCAN+rVV10 with PAW at 450 eV, in the DFT code. The learned potential PET-MAD searched for the face's reconstruction and the film's placing, and DFT relaxed the lowest that it found, with the ceramic's lower half held and the film's outer layers rigid. There is no dipole correction. Each material's crystal and surface energy, and an insulator's band edges, were calculated once beforehand, and aren't among this design's timed runs.", "check_against_measurements": {"summary": "No measurement of wetting was found for these crystals, so the values are unchecked. On insulating oxides and halides, the same method's changes were 0.73 J/m² off, against 0.84 for predicting none.", "properties": {}}, "warnings": ["There is no spin–orbit coupling, which weakens the bonds of metallic bismuth, and lowers the conduction edge of a compound of lead or bismuth."], "work_of_adhesion_J_per_m2": 0.62, "work_to_part_J_per_m2": 1.22, "work_to_part_before_sides_relax_J_per_m2": 1.31, "work_to_part_by_PET_MAD_J_per_m2": 0.89, "given_back_as_sides_relax_J_per_m2": {"film": 0.03, "ceramic": 0.06}, "contact_angle_degrees": 0, "metal_surface_energy_J_per_m2": 0.31, "ceramic_surface_energy_mean_of_both_faces_J_per_m2": 2.08, "first_layer_above_highest_ceramic_atom_angstrom": 2.65, "first_layer_to_nearest_ceramic_atom": {"Bi–Si": {"least_angstrom": 3.3, "mean_angstrom": 3.47, "film_atoms": 6, "film_atoms_near_the_least": 5, "near_means_within_angstrom": 0.35}, "Bi–Ru": {"least_angstrom": 2.75, "mean_angstrom": 2.82, "film_atoms": 6, "film_atoms_near_the_least": 6, "near_means_within_angstrom": 0.35}}, "in_the_top_angstrom_of_a_cell_of_the_bare_face": "1 Si and 1 Ru", "area_angstrom2": 107.6, "film_principal_strains": [0.061, -0.0446], "angle_as_laid_between_film_shortest_in_plane_bond_and_face_shortest_repeat_degrees": 0.0, "k_mesh": [3, 2, 1], "crystals": ["RuSi is indexed in Pm-3m, with a = 2.908 Å, as DFT relaxed it. It started from the Materials Project's entry mp-381, which PET-MAD relaxed first.", "Bi is indexed in R-3m, with a = 4.521 Å, c = 12.034 Å, as DFT relaxed it. It started from the Crystallography Open Database's entry 9009658, which PET-MAD relaxed first."], "structure_relaxed_by_PET_MAD": {"cell_angstrom": [[0.0, -8.724, 0.0], [12.338, -2.908, 0.0], [0.0, 0.0, 29.629]], "elements": ["Si", "Si", "Si", "Si", "Si", "Si", "Si", "Si", "Si", "Ru", "Ru", "Ru", "Ru", "Ru", "Ru", "Ru", "Ru", "Ru", "Si", "Si", "Si", "Si", "Si", "Si", "Si", "Si", "Si", "Ru", "Ru", "Ru", "Ru", "Ru", "Ru", "Ru", "Ru", "Ru", "Si", "Si", "Si", "Si", "Si", "Si", "Si", "Si", "Si", "Ru", "Ru", "Ru", "Ru", "Ru", "Ru", "Ru", "Ru", "Ru", "Si", "Si", "Si", "Si", "Si", "Si", "Si", "Si", "Si", "Ru", "Ru", "Ru", "Ru", "Ru", "Ru", "Ru", "Ru", "Ru", "Bi", "Bi", "Bi", "Bi", "Bi", "Bi", "Bi", "Bi", "Bi", "Bi", "Bi", "Bi", "Bi", "Bi", "Bi", "Bi", "Bi", "Bi", "Bi", "Bi", "Bi", "Bi", "Bi", "Bi", "Bi", "Bi", "Bi", "Bi", "Bi", "Bi", "Bi", "Bi", "Bi", "Bi", "Bi", "Bi"], "positions_angstrom": [[6.172, -7.267, 5.5], [2.059, -7.267, 5.5], [6.172, -4.359, 5.5], [2.059, -4.359, 5.5], [10.284, -7.267, 5.5], [6.172, -10.175, 5.5], [2.059, -1.45, 5.5], [10.284, -4.359, 5.5], [10.284, -10.175, 5.5], [8.226, -8.726, 5.63], [4.114, -8.726, 5.63], [8.226, -5.818, 5.63], [4.114, -5.818, 5.63], [0.001, -5.818, 5.63], [8.226, -2.909, 5.63], [4.114, -2.909, 5.63], [0.001, -2.909, 5.63], [0.001, -0.001, 5.63], [8.225, -7.27, 7.602], [4.113, -7.27, 7.602], [8.225, -4.362, 7.602], [4.113, -4.362, 7.602], [0.0, -4.362, 7.602], [8.225, -10.178, 7.602], [4.113, -1.454, 7.602], [0.0, -1.454, 7.602], [0.0, -7.27, 7.602], [6.169, -8.724, 7.602], [2.056, -8.724, 7.602], [6.169, -5.816, 7.602], [2.056, -5.816, 7.602], [10.282, -8.724, 7.602], [6.169, -2.908, 7.602], [2.056, -2.908, 7.602], [10.282, -5.816, 7.602], [10.282, -2.908, 7.602], [6.166, -7.267, 9.704], [2.058, -7.282, 9.699], [6.167, -4.362, 9.693], [2.053, -4.358, 9.708], [10.282, -7.28, 9.695], [6.17, -1.461, 9.706], [2.053, -1.441, 9.697], [10.281, -4.363, 9.709], [10.278, -10.167, 9.702], [8.197, -8.724, 9.636], [4.145, -8.722, 9.638], [8.233, -5.814, 9.629], [4.097, -5.816, 9.635], [0.024, -5.815, 9.631], [8.245, -2.906, 9.64], [4.098, -2.904, 9.632], [0.002, -2.906, 9.638], [-0.029, 0.002, 9.634], [8.2, -7.261, 11.679], [4.132, -7.266, 11.702], [8.258, -4.369, 11.689], [4.074, -4.351, 11.671], [0.027, -4.368, 11.689], [8.221, -10.177, 11.704], [4.134, -1.459, 11.694], [-0.024, -1.446, 11.691], [-0.003, -7.268, 11.688], [6.178, -8.728, 11.723], [2.062, -8.724, 11.628], [6.167, -5.795, 11.649], [2.062, -5.83, 11.701], [10.282, -8.714, 11.632], [6.171, -2.936, 11.648], [2.05, -2.876, 11.686], [10.287, -5.844, 11.674], [10.281, -2.893, 11.715], [6.208, -8.831, 14.512], [10.292, -11.32, 14.497], [14.318, -13.79, 14.427], [6.033, -13.158, 14.292], [10.175, -15.53, 14.362], [14.371, -9.27, 14.458], [15.795, -11.579, 15.933], [7.604, -11.11, 16.029], [11.704, -13.505, 16.12], [15.818, -15.896, 16.118], [7.548, -15.31, 16.034], [11.663, -9.039, 15.957], [5.123, -6.324, 18.504], [9.236, -8.748, 18.504], [13.348, -11.171, 18.504], [5.123, -10.686, 18.504], [9.236, -13.11, 18.504], [13.348, -15.533, 18.504], [6.494, -8.586, 20.117], [10.607, -11.01, 20.117], [14.719, -13.433, 20.117], [6.494, -12.948, 20.117], [10.607, -15.372, 20.117], [14.719, -9.071, 20.117], [16.09, -11.333, 22.516], [7.865, -10.848, 22.516], [11.978, -13.271, 22.516], [16.09, -15.695, 22.516], [7.865, -15.21, 22.516], [11.978, -8.909, 22.516], [5.123, -6.324, 24.128], [9.236, -8.748, 24.128], [13.348, -11.171, 24.128], [5.123, -10.686, 24.128], [9.236, -13.11, 24.128], [13.348, -15.533, 24.128]]}, "structure_relaxed_by_DFT": {"cell_angstrom": [[0.0, -8.724, 0.0], [12.338, -2.908, 0.0], [0.0, 0.0, 29.629]], "elements": ["Si", "Si", "Si", "Si", "Si", "Si", "Si", "Si", "Si", "Ru", "Ru", "Ru", "Ru", "Ru", "Ru", "Ru", "Ru", "Ru", "Si", "Si", "Si", "Si", "Si", "Si", "Si", "Si", "Si", "Ru", "Ru", "Ru", "Ru", "Ru", "Ru", "Ru", "Ru", "Ru", "Si", "Si", "Si", "Si", "Si", "Si", "Si", "Si", "Si", "Ru", "Ru", "Ru", "Ru", "Ru", "Ru", "Ru", "Ru", "Ru", "Si", "Si", "Si", "Si", "Si", "Si", "Si", "Si", "Si", "Ru", "Ru", "Ru", "Ru", "Ru", "Ru", "Ru", "Ru", "Ru", "Bi", "Bi", "Bi", "Bi", "Bi", "Bi", "Bi", "Bi", "Bi", "Bi", "Bi", "Bi", "Bi", "Bi", "Bi", "Bi", "Bi", "Bi", "Bi", "Bi", "Bi", "Bi", "Bi", "Bi", "Bi", "Bi", "Bi", "Bi", "Bi", "Bi", "Bi", "Bi", "Bi", "Bi", "Bi", "Bi"], "positions_angstrom": [[6.172, -7.267, 5.5], [2.059, -7.267, 5.5], [6.172, -4.359, 5.5], [2.059, -4.359, 5.5], [10.284, -7.267, 5.5], [6.172, -10.175, 5.5], [2.059, -1.45, 5.5], [10.284, -4.359, 5.5], [10.284, -10.175, 5.5], [8.226, -8.726, 5.63], [4.114, -8.726, 5.63], [8.226, -5.818, 5.63], [4.114, -5.818, 5.63], [0.001, -5.818, 5.63], [8.226, -2.909, 5.63], [4.114, -2.909, 5.63], [0.001, -2.909, 5.63], [0.001, -0.001, 5.63], [8.225, -7.27, 7.602], [4.113, -7.27, 7.602], [8.225, -4.362, 7.602], [4.113, -4.362, 7.602], [0.0, -4.362, 7.602], [8.225, -10.178, 7.602], [4.113, -1.454, 7.602], [0.0, -1.454, 7.602], [0.0, -7.27, 7.602], [6.169, -8.724, 7.602], [2.056, -8.724, 7.602], [6.169, -5.816, 7.602], [2.056, -5.816, 7.602], [10.282, -8.724, 7.602], [6.169, -2.908, 7.602], [2.056, -2.908, 7.602], [10.282, -5.816, 7.602], [10.282, -2.908, 7.602], [6.168, -7.266, 9.676], [2.062, -7.279, 9.678], [6.172, -4.36, 9.675], [2.058, -4.361, 9.678], [10.287, -7.269, 9.674], [6.176, -1.456, 9.682], [2.057, -1.444, 9.672], [10.286, -4.355, 9.678], [10.281, -10.162, 9.678], [8.205, -8.722, 9.632], [4.141, -8.723, 9.632], [8.232, -5.812, 9.629], [4.099, -5.817, 9.633], [0.024, -5.813, 9.632], [8.244, -2.905, 9.636], [4.108, -2.905, 9.63], [0.006, -2.906, 9.632], [-0.022, 0.006, 9.63], [8.2, -7.257, 11.684], [4.126, -7.277, 11.712], [8.262, -4.366, 11.697], [4.078, -4.351, 11.678], [0.032, -4.365, 11.702], [8.221, -10.174, 11.709], [4.138, -1.458, 11.7], [-0.024, -1.44, 11.69], [-0.0, -7.264, 11.697], [6.173, -8.722, 11.704], [2.059, -8.737, 11.632], [6.161, -5.796, 11.648], [2.063, -5.837, 11.692], [10.28, -8.696, 11.636], [6.176, -2.936, 11.654], [2.054, -2.879, 11.666], [10.29, -5.827, 11.662], [10.284, -2.871, 11.696], [6.253, -8.765, 14.453], [10.339, -11.289, 14.436], [14.4, -13.639, 14.342], [6.138, -13.106, 14.25], [10.265, -15.605, 14.299], [14.45, -9.212, 14.419], [15.892, -11.472, 15.892], [7.67, -11.024, 15.938], [11.763, -13.503, 15.957], [15.89, -15.781, 15.961], [7.656, -15.257, 15.917], [11.769, -9.058, 15.9], [5.082, -6.364, 18.248], [9.194, -8.787, 18.248], [13.307, -11.21, 18.248], [5.082, -10.726, 18.248], [9.194, -13.149, 18.248], [13.307, -15.572, 18.248], [6.453, -8.625, 19.861], [10.565, -11.049, 19.861], [14.678, -13.472, 19.861], [6.453, -12.988, 19.861], [10.565, -15.411, 19.861], [14.678, -9.11, 19.861], [16.049, -11.372, 22.259], [7.824, -10.887, 22.259], [11.936, -13.311, 22.259], [16.049, -15.734, 22.259], [7.824, -15.249, 22.259], [11.936, -8.948, 22.259], [5.082, -6.364, 23.872], [9.194, -8.787, 23.872], [13.307, -11.21, 23.872], [5.082, -10.726, 23.872], [9.194, -13.149, 23.872], [13.307, -15.572, 23.872]]}, "work_of_adhesion_is_capped": "The calculated work to part is larger than the metal's own work of cohesion, so the work of adhesion is the latter. The work to part is the interface's, and a margin of under about 0.1 J/m² doesn't settle which would break first.", "run_times": ["search of a film's placings with PET-MAD (108 atoms): 60 s on 16 vCPUs (AMD EPYC).", "r²SCAN+rVV10 relaxation of a slab, 5 runs (36 to 108 atoms): 45 to 185 s each on 16 vCPUs (AMD EPYC)."]}